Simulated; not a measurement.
{"formula": "ZnIn2Te2S2", "space_group": "P1", "property": "Seebeck coefficient against doping and temperature", "of": {"carriers": "holes"}, "method": {"name": "Boltzmann equation at a constant relaxation time, on r²SCAN's bands with spin–orbit coupling and without rVV10", "program": "The DFT code and BoltzTraP2 26.3.1", "known_error": "In our only tests with gaps over 1 eV in r²SCAN, on three oxides and TiCoSb, whose gaps reach 2.2 eV, it fell short of all 14 measured coefficients, typically by a third."}, "notes": ["BoltzTraP2 interpolated the bands from 501 k-points that symmetry leaves distinct, and misses further points near the edges by about 2 meV.", "Each mass is that of one parabolic band with as many holes and the same conductivity or Seebeck coefficient.", "The values without an axis are for grains of all orientations side by side. In so low a symmetry the axes are the conductivity's principal ones, which are found anew at each doping and temperature.", "While one sign of carrier conducts, the coefficient depends on how the relaxation time changes with energy, and not on its length. The second set of values has scattering in proportion to the density of states, which in doped crystals missed measurements by more, nearly always falling short, and sometimes had the wrong sign.", "The highest power factor is sought among the dopings of 10¹⁷ to 10²¹ per cm³ that give the coefficient the carriers' own sign, and leave the Fermi level within 0.5 eV of the gap.", "Doping only moves the Fermi level in the static crystal's bands, which is crude at 10²¹ per cm³. Phonon drag and polarons are left out, and whether the crystal can be so doped or so heated isn't calculated.", "The remaining notes are on the crystal's structure and ground state.", "The gap in r²SCAN+rVV10 is typically 20 to 30% too narrow, by our tests."], "values": {"net_doping_per_cm3": [1e+18, 1e+19, 1e+20, 1e+21], "seebeck_coefficient_microvolt_per_K": {"300 K": [455, 263, 110, 37], "600 K": [568, 372, 192, 75], "900 K": [639, 442, 253, 107]}, "seebeck_coefficient_with_scattering_by_density_of_states_microvolt_per_K": {"300 K": [379, 190, 49, -4], "600 K": [484, 288, 112, 4], "900 K": [546, 352, 164, 24]}, "seebeck_coefficient_by_axis_microvolt_per_K": {"best conducting": {"300 K": [455, 262, 107, 30], "600 K": [562, 366, 185, 65], "900 K": [630, 432, 243, 97]}, "second": {"300 K": [454, 263, 117, 47], "600 K": [581, 385, 208, 89], "900 K": [658, 461, 273, 121]}, "third": {"300 K": [467, 276, 130, 61], "600 K": [609, 413, 236, 111], "900 K": [693, 497, 307, 144]}}, "conductivity_over_relaxation_time_1e18_per_ohm_m_s": {"300 K": [0.06, 0.58, 4.8, 27], "600 K": [0.046, 0.45, 4.1, 25], "900 K": [0.036, 0.35, 3.3, 23]}, "conductivity_over_relaxation_time_by_axis_1e18_per_ohm_m_s": {"best conducting": {"300 K": [0.14, 1.4, 12, 57], "600 K": [0.11, 1.1, 9.5, 53], "900 K": [0.081, 0.81, 7.5, 47]}, "second": {"300 K": [0.026, 0.25, 2.1, 15], "600 K": [0.021, 0.2, 1.9, 15], "900 K": [0.017, 0.17, 1.7, 13]}, "third": {"300 K": [0.0092, 0.09, 0.83, 8.6], "600 K": [0.0086, 0.085, 0.84, 8.5], "900 K": [0.0084, 0.084, 0.84, 8.1]}}, "undoped_seebeck_coefficient_microvolt_per_K": {"900 K": -414}, "undoped_seebeck_coefficient_with_scattering_by_density_of_states_microvolt_per_K": {"900 K": -730}, "undoped_seebeck_coefficient_by_axis_microvolt_per_K": {"best conducting": {"900 K": -198}, "second": {"900 K": -605}, "third": {"900 K": -665}}, "undoped_conductivity_over_relaxation_time_1e18_per_ohm_m_s": {"900 K": 0.0012}, "undoped_conductivity_over_relaxation_time_by_axis_1e18_per_ohm_m_s": {"best conducting": {"900 K": 0.0018}, "second": {"900 K": 0.001}, "third": {"900 K": 0.00078}}, "undoped_carriers_of_each_sign_per_cm3": {"900 K": 7900000000000000.0}, "fermi_level_below_the_valence_band_top_eV": {"300 K": [-0.07, -0.01, 0.09, 0.29], "600 K": [-0.21, -0.09, 0.05, 0.27], "900 K": [-0.38, -0.2, -0.01, 0.24]}, "conductivity_mass_in_electron_masses": {"300 K": [0.47, 0.48, 0.58, 1.0], "600 K": [0.62, 0.62, 0.69, 1.1], "900 K": [0.79, 0.8, 0.85, 1.2]}, "seebeck_mass_in_electron_masses": {"300 K": [0.74, 0.76, 0.87, 1.2], "600 K": [0.89, 0.9, 0.96, 1.3], "900 K": [1.0, 1.0, 1.1, 1.3]}, "highest_power_factor_over_relaxation_time_1e10_W_per_m_K2_s": {"300 K": 5.9, "600 K": 16, "900 K": 28}, "doping_at_that_power_factor_per_cm3": {"300 K": 7e+19, "600 K": 3e+20, "900 K": 5e+20}, "seebeck_coefficient_at_that_power_factor_microvolt_per_K": {"300 K": 130, "600 K": 132, "900 K": 146}, "gap_of_these_bands_eV": 1.33}, "structure": {"cell": {"a": 5.654, "b": 5.936, "c": 7.127, "alpha": 67.29, "beta": 66.62, "gamma": 89.88}, "sites": [["Zn", "1a", 0, 0, 0], ["In", "1a", 0.2737, 0.7733, 0.5093], ["In", "1a", 0.4928, 0.5381, 0.0169], ["Te", "1a", 0.063, 0.1518, 0.2833], ["Te", "1a", 0.8631, 0.3711, 0.7302], ["S", "1a", 0.3731, 0.9038, 0.7688], ["S", "1a", 0.6528, 0.6617, 0.2485]], "relaxed_in": "r²SCAN+rVV10", "starting_structure": "a calculated one from the Open Quantum Materials Database"}, "ground_state": {"method": "r²SCAN+rVV10", "program": "dft", "energy_above_hull_meV_per_atom": 46, "magnetic_order": "none"}, "notes_on_the_results": {"notes": ["The bands have a gap of 1.33 eV, against a gap of 1.41 eV without spin–orbit coupling.", "Within 0.3 eV of their top, the valence bands have maxima at Γ (one valley).", "The undoped values hang on the gap, and the coefficient above all on the assumption that electrons and holes have the same relaxation time. At 900 K they hold only for a perfect crystal, since a real one's defects can outnumber so few carriers. At 300 and 600 K the gap is too wide for the sums to give them."]}, "run_times": {"this_property": ["r²SCAN single point (7 atoms, 4×4×4 k-mesh): 13 s on 4 vCPUs (AMD EPYC).", "r²SCAN single point (7 atoms, 245 k-points): 9 s on 16 vCPUs (AMD EPYC).", "r²SCAN single point with band energies (7 atoms, 4×4×4 k-mesh, bands at 148 k-points): 14 s on 16 vCPUs (AMD EPYC).", "r²SCAN single point with band energies (7 atoms, 4×4×4 k-mesh, bands at 7 k-points): 14 s on 4 vCPUs (AMD EPYC).", "r²SCAN+SOC single point with band energies, 3 runs (7 atoms, 4×4×4 k-mesh): from 48 s (bands at 123 k-points) to 70 s (bands at 206 k-points) on 16 vCPUs (Intel Xeon), summing to 2.8 min.", "BoltzTraP2, band interpolation and Boltzmann transport (7 atoms, 10 bands, 501 irreducible k-points): 11 s on 4 vCPUs (Intel Xeon).", "BoltzTraP2, band interpolation and search for valleys (7 atoms, 10 bands, 501 irreducible k-points): 8 s on 4 vCPUs (Intel Xeon).", "Together these used 53 vCPU-minutes."]}}